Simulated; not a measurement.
{"subject": "Diffusion of Sn along the Σ7 (0001) twist boundary of Ru (hcp)", "series": ["Solutes and the host's own atoms diffusing along the Σ7 (0001) twist boundary of Ru (hcp), in which the moving element changes", "Diffusion of Sn along grain boundaries of Ru (hcp), in which the boundary changes", "Diffusion of Sn along the Σ7 (0001) twist boundary of metals, in which the host changes"], "method": "Plane-wave PAW r²SCAN, at a cutoff of 450 eV, with no spin–orbit coupling, zero-point energy, tunnelling or entropy. The periodic cell has 252 sites and one defect, 12.4 Å from its images. Its size is fixed, as are the atoms at its second boundary, 12.9 Å away. The perfect crystal's cell has 96 sites, and meshes that are about as dense. A learned potential proposed the defect's forms and the hops between them, some of several atoms at once, within about 4.5 Å of the boundary. An optimiser of ours then relaxed on r²SCAN's forces the forms that might be lowest, and the forms and saddles of the lowest routes, aiming at 0.03 eV/Å, on 4 k-points and with a Gaussian smearing of 0.25 eV. Those runs had no spin. Hops in which atoms pass from site to site in a ring round the cell were left out. Each relaxed hop was traced from end to end, in steps that move no atom by more than about 1 Å, so a short one may have no points but its ends and its top. No frequencies were calculated. Each energy is a single point on 20 k-points, with a search for lower electronic states, extrapolated from a smearing of 0.15 eV. There the program solves a few k-points and interpolates to the rest, and the search's trials take a coarser mesh. The other methods are such single points on r²SCAN's deciding structures, on 20 k-points, scaled to their own volume of Ru: PBEsol (360 eV, lengths × 0.9954) and RPBE (360 eV, lengths × 1.0116). Lengths, charges and moments are r²SCAN's. A route is a chain of hops that carries Sn on without end, at least partly along the named direction, and its migration barrier is its highest point over that defect's lowest form. A guest and its vacancy or extra atom travel together, within about half the cell's width, so routes on which they part are left out. Each activation energy counts from the lowest state in its own cell, so where the boundary binds the mover it can have a higher one than the crystal and still carry more. An activation energy adds the cost of forming that defect from the lowest state of Sn in the same cell, with the host's atoms taken from or given to the perfect crystal.", "known_errors": "In random cases without a gap, a second search, twice as hard and on another potential, changed the easiest direction's value by 0.03 eV on average (2% of the mean value), and by over 0.1 eV in 4 of 32, and the other direction's by 0.02 eV on average (1% of the mean value), and by over 0.1 eV in 3 of 32. In tests, mostly of metals' grain boundaries, a new search in a cell of about twice the area changed the easiest direction's value by 0.15 eV on average (8% of the mean value), and by over 0.1 eV in 7 of 12, and the other direction's by 0.13 eV on average (6% of the mean value), and by over 0.1 eV in 3 of 11. One ordered boundary or interface at 0 K isn't a real one, which is more disordered and has many routes.", "lab_check": "This sort missed its lab check, of activation energies in metals. Differences between guests in one metal were off by 0.41 eV, or 148% of their measured size. Differences between metals' self-diffusion were off by 0.50 eV, or 54% of their measured size. Most guests' measurements are of the triple product, which includes segregation, and were compared with the route's top over the guest in the perfect crystal. The median of three of our higher-energy boundaries stood for a polycrystal. Each was taken in its easiest direction, though a real polycrystal needs the harder ones too.", "clean_boundary": {"method": "r²SCAN", "crystal": "hcp", "sigma": 7, "disorientation_deg": 21.79, "energy_J_m2": 1.159, "excess_volume_A": 0.14, "work_of_separation_J_m2": 4.52, "roomiest_hole_radius_A": 1.98, "roomiest_hole_radius_in_the_bulk_A": 1.89, "repeat_in_coincidence_cells": 1, "found_by": "A search of 5,149 trials on interatomic potentials, ranked by the learned PET-MAD, varied the grains' slide, the boundary's number of atoms and its repeat, at the crystal's composition. r²SCAN relaxed the lowest candidates, and this is the lowest of those that ended soundly, or the simplest that ties with it. Another form lies within 3% of its energy."}, "in_the_perfect_crystal": [{"defect": "Sn on a site", "searched": {"PET-MAD": {"starts": 5, "forms": 1}, "r²SCAN": {"forms": 1}}, "forms": [{"form": "A", "Sn": {"neighbours_A": {"Ru": [2.72, 2.72, 2.72, 2.72, 2.72, 2.72, 2.76, 2.76, 2.76, 2.76, 2.76, 2.77]}, "next_atom_beyond_those_A": 3.78, "Voronoi_volume_A3": 14.5, "from_the_nearest_Ru_site_A": 0.0, "Bader_charge_e": 0.64}, "over_the_lowest_form_eV": {"r²SCAN": 0.0}}], "lowest_form_over_the_lowest_state_of_Sn_here_eV": {"r²SCAN": 0.0, "PBEsol": 0.0, "RPBE": 0.0}}, {"defect": "Sn in place of Ru, with one Ru vacancy", "searched": {"PET-MAD": {"starts": 40, "forms": 8, "paths": 30}, "r²SCAN": {"forms": 3, "paths": 3, "further_tops_looked_at": 3}}, "forms": [{"form": "A", "Sn": {"neighbours_A": {"Ru": [2.66, 2.66, 2.69, 2.69, 2.76, 2.76, 2.77, 2.82, 2.82, 2.83, 2.83]}, "next_atom_beyond_those_A": 3.67, "Voronoi_volume_A3": 16.1, "from_the_nearest_Ru_site_A": 0.16, "Bader_charge_e": 0.6}, "emptiest_Ru_site_before_it_was_emptied": {"neighbours_A": {"Ru": [2.64, 2.64, 2.64, 2.64, 2.64, 2.64, 2.7, 2.7, 2.7, 2.7, 2.7, 2.7]}, "next_atom_beyond_those_A": 3.78, "Voronoi_volume_A3": 13.5}, "nearest_atom_to_that_site_now_A": 2.48, "Sn_to_that_A": 2.48, "over_the_lowest_form_eV": {"r²SCAN": 0.0}}, {"form": "B", "Sn": {"neighbours_A": {"Ru": [2.68, 2.68, 2.7, 2.71, 2.71, 2.73, 2.77, 2.77, 2.81, 2.82, 2.9]}, "next_atom_beyond_those_A": 3.67, "Voronoi_volume_A3": 16.0, "from_the_nearest_Ru_site_A": 0.13, "Bader_charge_e": 0.59}, "emptiest_Ru_site_before_it_was_emptied": {"neighbours_A": {"Ru": [2.64, 2.64, 2.64, 2.64, 2.64, 2.64, 2.7, 2.7, 2.7, 2.7, 2.7, 2.7]}, "next_atom_beyond_those_A": 3.78, "Voronoi_volume_A3": 13.5}, "nearest_atom_to_that_site_now_A": 2.57, "Sn_to_that_A": 2.57, "over_the_lowest_form_eV": {"r²SCAN": 0.1}}], "lowest_form_over_the_lowest_state_of_Sn_here_eV": {"r²SCAN": 2.25, "PBEsol": 2.44, "RPBE": 2.1}, "main_hops": [{"hop": 1, "between_forms": ["B", "B"], "atoms_that_move_A": [["Sn", 2.44]], "Sn_at_the_top": {"neighbours_A": {"Ru": [2.46, 2.52, 2.52, 2.59, 2.9, 2.9, 2.91, 2.91]}, "next_atom_beyond_those_A": 3.49, "Voronoi_volume_A3": 17.8, "Bader_charge_e": 0.67}, "top_over_its_two_ends_eV": {"r²SCAN": [0.96, 0.96]}, "top_over_the_lowest_form_eV": {"r²SCAN": 1.06}}, {"hop": 2, "between_forms": ["B", "one that isn't listed"], "atoms_that_move_A": [["Ru", 2.6]], "Ru_at_the_top": {"neighbours_A": {"Ru": [2.38, 2.44, 2.44, 2.54, 2.79, 2.79, 2.84, 2.84]}, "next_atom_beyond_those_A": 3.42, "Voronoi_volume_A3": 16.8, "Bader_charge_e": 0.08}, "top_over_the_lowest_form_eV": {"r²SCAN": 2.52}}, {"hop": 3, "between_forms": ["B", "B"], "atoms_that_move_A": [["Ru", 2.8]], "Ru_at_the_top": {"neighbours_A": {"Ru": [2.35, 2.48, 2.48, 2.79, 2.79, 2.79, 2.79], "Sn": [2.63]}, "next_atom_beyond_those_A": 3.43, "Voronoi_volume_A3": 16.9, "Bader_charge_e": -0.01}, "top_over_its_two_ends_eV": {"r²SCAN": [2.44, 2.44]}, "top_over_the_lowest_form_eV": {"r²SCAN": 2.53}}], "lowest_route_in_any_direction": {"hops_in_a_repeat": 5, "repeat_A": 2.7, "highest_hop": 3, "migration_barrier_eV": {"r²SCAN": 2.53, "PBEsol": 2.62, "RPBE": 2.34}}}, {"defect": "Sn as an interstitial, or on a site beside an interstitial Ru atom", "not_calculated": "The learned potential put this defect's forms, and any routes that it found, over 1 eV above another's."}], "at_the_boundary": [{"defect": "Sn on a site", "searched": {"PET-MAD": {"starts": 22, "forms": 6}, "r²SCAN": {"forms": 2}}, "forms": [{"form": "A", "Sn": {"height_A": 1.08, "neighbours_A": {"Ru": [2.64, 2.74, 2.74, 2.74, 2.74, 2.75, 2.76, 2.76, 2.81, 2.83, 2.83, 3.09]}, "next_atom_beyond_those_A": 3.42, "Voronoi_volume_A3": 15.1, "from_the_nearest_Ru_site_A": 0.08, "Bader_charge_e": 0.57}, "over_the_lowest_form_eV": {"r²SCAN": 0.0}}, {"form": "B", "Sn": {"height_A": 1.14, "neighbours_A": {"Ru": [2.55, 2.67, 2.7, 2.71, 2.75, 2.75, 2.82, 2.82, 2.83, 2.83, 3.08]}, "next_atom_beyond_those_A": 3.28, "Voronoi_volume_A3": 15.4, "from_the_nearest_Ru_site_A": 0.05, "Bader_charge_e": 0.58}, "over_the_lowest_form_eV": {"r²SCAN": 0.06}}], "lowest_form_over_the_lowest_state_of_Sn_here_eV": {"r²SCAN": 0.0, "PBEsol": 0.0, "RPBE": 0.0}}, {"defect": "Sn in place of Ru, with one Ru vacancy", "searched": {"PET-MAD": {"starts": 192, "forms": 169, "paths": 355}, "r²SCAN": {"forms": 14, "paths": 14, "further_tops_looked_at": 16}}, "forms": [{"form": "A", "Sn": {"height_A": 0.01, "neighbours_A": {"Ru": [2.77, 2.77, 2.84, 2.84, 2.89, 2.9, 3.11, 3.11, 3.12, 3.12, 3.16, 3.17]}, "next_atom_beyond_those_A": 3.53, "Voronoi_volume_A3": 19.1, "from_the_nearest_Ru_site_A": 1.23, "Bader_charge_e": 0.59}, "emptiest_Ru_site_before_it_was_emptied": {"height_A": 1.19, "neighbours_A": {"Ru": [2.48, 2.58, 2.58, 2.63, 2.63, 2.65, 2.73, 2.75, 2.75, 2.75]}, "next_atom_beyond_those_A": 3.11, "Voronoi_volume_A3": 14.1}, "nearest_atom_to_that_site_now_A": 1.25, "Sn_to_that_A": 1.25, "over_the_lowest_form_eV": {"r²SCAN": 0.0}}, {"form": "B", "Sn": {"height_A": 1.07, "neighbours_A": {"Ru": [2.68, 2.69, 2.69, 2.7, 2.72, 2.77, 2.81, 2.86, 2.91, 2.96, 3.01]}, "next_atom_beyond_those_A": 3.52, "Voronoi_volume_A3": 16.8, "from_the_nearest_Ru_site_A": 0.25, "Bader_charge_e": 0.55}, "emptiest_Ru_site_before_it_was_emptied": {"height_A": 1.16, "neighbours_A": {"Ru": [2.6, 2.61, 2.62, 2.63, 2.65, 2.7, 2.7, 2.72, 2.73, 2.74, 2.75]}, "next_atom_beyond_those_A": 3.11, "Voronoi_volume_A3": 14.0}, "nearest_atom_to_that_site_now_A": 2.46, "Sn_to_that_A": 2.46, "over_the_lowest_form_eV": {"r²SCAN": 0.63}}, {"form": "C", "Sn": {"height_A": 1.07, "neighbours_A": {"Ru": [2.66, 2.68, 2.69, 2.69, 2.74, 2.74, 2.83, 2.88, 2.9, 2.93, 3.2, 3.25]}, "next_atom_beyond_those_A": 3.63, "Voronoi_volume_A3": 16.8, "from_the_nearest_Ru_site_A": 0.25, "Bader_charge_e": 0.55}, "emptiest_Ru_site_before_it_was_emptied": {"height_A": 1.16, "neighbours_A": {"Ru": [2.6, 2.61, 2.62, 2.63, 2.65, 2.7, 2.7, 2.72, 2.73, 2.74, 2.75]}, "next_atom_beyond_those_A": 3.11, "Voronoi_volume_A3": 14.0}, "nearest_atom_to_that_site_now_A": 2.47, "Sn_to_that_A": 2.47, "over_the_lowest_form_eV": {"r²SCAN": 0.69}}, {"form": "D", "Sn": {"height_A": 1.09, "neighbours_A": {"Ru": [2.56, 2.62, 2.63, 2.7, 2.71, 2.87, 2.93, 2.95, 3.05, 3.12, 3.16]}, "next_atom_beyond_those_A": 3.39, "Voronoi_volume_A3": 17.3, "from_the_nearest_Ru_site_A": 0.4, "Bader_charge_e": 0.57}, "emptiest_Ru_site_before_it_was_emptied": {"height_A": 1.09, "neighbours_A": {"Ru": [2.65, 2.65, 2.65, 2.66, 2.66, 2.66, 2.72, 2.72, 2.72, 2.74, 2.74, 2.74]}, "next_atom_beyond_those_A": 3.81, "Voronoi_volume_A3": 13.8}, "nearest_atom_to_that_site_now_A": 2.26, "Sn_to_that_A": 2.26, "over_the_lowest_form_eV": {"r²SCAN": 0.88}}, {"form": "E", "Sn": {"height_A": 1.14, "neighbours_A": {"Ru": [2.55, 2.66, 2.7, 2.72, 2.75, 2.78, 2.8, 2.81, 2.81, 2.85, 3.06, 3.24]}, "next_atom_beyond_those_A": 3.48, "Voronoi_volume_A3": 15.3, "from_the_nearest_Ru_site_A": 0.07, "Bader_charge_e": 0.58}, "emptiest_Ru_site_before_it_was_emptied": {"height_A": 1.19, "neighbours_A": {"Ru": [2.48, 2.58, 2.58, 2.63, 2.63, 2.65, 2.73, 2.75, 2.75, 2.75]}, "next_atom_beyond_those_A": 3.11, "Voronoi_volume_A3": 14.1}, "nearest_atom_to_that_site_now_A": 2.33, "Sn_to_that_A": 4.57, "over_the_lowest_form_eV": {"r²SCAN": 0.94}}], "lowest_form_over_the_lowest_state_of_Sn_here_eV": {"r²SCAN": 1.03, "PBEsol": 1.08, "RPBE": 0.89}, "main_hops": [{"hop": 1, "between_forms": ["C", "B"], "atoms_that_move_A": [["Sn", 2.23]], "Sn_at_the_top": {"height_A": 1.04, "neighbours_A": {"Ru": [2.52, 2.56, 2.57, 2.63, 2.81, 2.91, 2.93, 3.08]}, "next_atom_beyond_those_A": 3.33, "Voronoi_volume_A3": 18.3, "Bader_charge_e": 0.61}, "top_over_its_two_ends_eV": {"r²SCAN": [0.63, 0.69]}, "top_over_the_lowest_form_eV": {"r²SCAN": 1.32}}, {"hop": 2, "between_forms": ["one that isn't listed", "B"], "atoms_that_move_A": [["Ru", 2.69]], "Ru_at_the_top": {"height_A": 0.99, "neighbours_A": {"Ru": [2.36, 2.44, 2.5, 2.53]}, "next_atom_beyond_those_A": 2.84, "Voronoi_volume_A3": 17.1, "Bader_charge_e": 0.04}, "top_over_the_lowest_form_eV": {"r²SCAN": 2.29}}, {"hop": 3, "between_forms": ["one that isn't listed", "D"], "atoms_that_move_A": [["Ru", 2.53]], "Ru_at_the_top": {"height_A": 1.0, "neighbours_A": {"Ru": [2.48, 2.48, 2.5, 2.59, 2.62, 2.62]}, "next_atom_beyond_those_A": 2.99, "Voronoi_volume_A3": 16.8, "Bader_charge_e": 0.08, "moment_muB": 0.97}, "top_over_the_lowest_form_eV": {"r²SCAN": 2.31}}, {"hop": 4, "between_forms": ["one that isn't listed", "one that isn't listed"], "atoms_that_move_A": [["Ru", 2.6]], "Ru_at_the_top": {"height_A": 0.98, "neighbours_A": {"Ru": [2.44, 2.46, 2.52, 2.56, 2.73, 2.9, 2.91, 2.98]}, "next_atom_beyond_those_A": 3.12, "Voronoi_volume_A3": 17.0, "Bader_charge_e": 0.02}, "top_over_the_lowest_form_eV": {"r²SCAN": 2.32}}, {"hop": 5, "between_forms": ["E", "D"], "atoms_that_move_A": [["Ru", 2.48]], "Ru_at_the_top": {"height_A": 1.0, "neighbours_A": {"Ru": [2.45, 2.48, 2.53, 2.57, 2.64, 2.67, 2.95, 2.95]}, "next_atom_beyond_those_A": 3.3, "Voronoi_volume_A3": 16.8, "Bader_charge_e": 0.08, "moment_muB": 0.97}, "top_over_its_two_ends_eV": {"r²SCAN": [1.4, 1.47]}, "top_over_the_lowest_form_eV": {"r²SCAN": 2.34}}], "lowest_route_along_[3-1-20]": {"hops_in_a_repeat": 23, "repeat_A": {"[3-1-20]": 6.2, "[-15-40]": 3.58}, "highest_hop": 5, "migration_barrier_eV": {"r²SCAN": 2.34, "PBEsol": 2.49, "RPBE": 2.25}}, "lowest_route_along_[-15-40]": {"hops_in_a_repeat": 23, "repeat_A": {"[3-1-20]": 6.2, "[-15-40]": 3.58}, "highest_hop": 5, "migration_barrier_eV": {"r²SCAN": 2.34, "PBEsol": 2.49, "RPBE": 2.25}}}, {"defect": "Sn as an interstitial, or on a site beside an interstitial Ru atom", "not_calculated": "The learned potential put this defect's forms, and any routes that it found, over 1 eV above another's."}], "result": {"in the perfect crystal": {"carried_in_r²SCAN_by": "Sn in place of Ru, with one Ru vacancy", "activation_energy_eV": {"r²SCAN": 4.78, "PBEsol": 5.06, "RPBE": 4.44}}, "along [3-1-20]": {"carried_in_r²SCAN_by": "Sn in place of Ru, with one Ru vacancy", "activation_energy_eV": {"r²SCAN": 3.37, "PBEsol": 3.57, "RPBE": 3.14}}, "along [-15-40]": {"carried_in_r²SCAN_by": "Sn in place of Ru, with one Ru vacancy", "activation_energy_eV": {"r²SCAN": 3.37, "PBEsol": 3.57, "RPBE": 3.14}}, "segregation_energy_eV_negative_if_bound": {"r²SCAN": -0.76, "PBEsol": -0.77, "RPBE": -0.72}, "easiest_top_over_the_lowest_state_in_the_perfect_crystal_eV": {"r²SCAN": 2.61, "PBEsol": 2.8, "RPBE": 2.42}, "easiest_direction_less_the_perfect_crystal_eV": {"r²SCAN": -1.41, "PBEsol": -1.48, "RPBE": -1.31}, "agreement": "The methods agree on the sign. In r²SCAN, PBEsol and RPBE the activation energy is lower along the boundary. They span 0.17 eV, or 11% of the largest.", "with_the_segregation_energy_counted": {"about": "That difference plus the segregation energy is the change in the activation energy of the flux of Sn, while it's dilute and in equilibrium with the perfect crystal. A strongly bound one soon fills its sites, and then gains less.", "easiest_direction_less_the_perfect_crystal_eV": {"r²SCAN": -2.17, "PBEsol": -2.26, "RPBE": -2.02}, "agreement": "The methods agree on the sign. In r²SCAN, PBEsol and RPBE that flux has a lower activation energy along the boundary. They span 0.24 eV, or 11% of the largest."}, "log10_rates": {"about": "The common logarithm of (kT/h) exp(−E/kT), per second, with that activation energy as E. The prefactor is assumed, and entropies and correlation are left out, so it may be off by a few powers of ten.", "at_100_C": {"easiest direction": {"r²SCAN": -32.6, "PBEsol": -35.3, "RPBE": -29.5, "spread": 5.8}, "perfect crystal": {"r²SCAN": -51.7, "PBEsol": -55.4, "RPBE": -47.1, "spread": 8.3}}, "at_400_C": {"easiest direction": {"r²SCAN": -12.1, "PBEsol": -13.6, "RPBE": -10.4, "spread": 3.2}, "perfect crystal": {"r²SCAN": -22.6, "PBEsol": -24.7, "RPBE": -20.1, "spread": 4.6}}}}, "structures": {"of": "Sn in place of Ru, with one Ru vacancy, at the boundary, relaxed in r²SCAN", "cell_A": [[12.3917, 0.0, 0.0], [-6.1959, 10.7316, 0.0], [0.0, 0.0, 25.8435]], "boundary_at_z_A": 12.92, "symbols": "Ru Ru Ru Ru Ru Ru Ru Ru Ru Ru Ru Ru Ru Ru Ru Ru Ru Ru Ru Ru Ru Ru Ru Ru Ru Ru Ru Ru Ru Ru Ru Ru Ru Ru Ru Ru Ru Ru Ru Ru Ru Ru Ru Ru Ru Ru Ru Ru Ru Ru Ru Ru Ru Ru Ru Ru Ru Ru Ru Ru Ru Ru Ru Ru Ru Ru Ru Ru Ru Ru Ru Ru Ru Ru Ru Ru Ru Ru Ru Ru Ru Ru Ru Ru Ru Ru Ru Ru Ru Ru Ru Ru Ru Ru Ru Ru Ru Ru Ru Ru Ru Ru Ru Ru Ru Ru Ru Ru Ru Ru Ru Ru Ru Ru Ru Ru Ru Ru Ru Ru Ru Ru Ru Ru Ru Ru Ru Ru Ru Ru Ru Ru Ru Ru Ru Ru Ru Ru Ru Ru Ru Ru Ru Ru Ru Ru Ru Ru Ru Ru Ru Ru Ru Ru Ru Ru Ru Ru Ru Ru Ru Ru Ru Ru Ru Ru Ru Ru Ru Ru Ru Ru Ru Ru Ru Ru Ru Ru Ru Ru Ru Ru Ru Ru Ru Ru Ru Ru Ru Ru Ru Ru Ru Ru Ru Ru Ru Ru Ru Ru Ru Ru Ru Ru Ru Ru Ru Ru Ru Ru Ru Ru Ru Ru Ru Ru Ru Ru Ru Ru Ru Ru Ru Ru Ru Ru Ru Ru Ru Ru Ru Ru Ru Ru Ru Ru Ru Ru Ru Ru Ru Ru Ru Ru Ru Ru Ru Ru Ru Ru Sn", "lowest_form_A": [[2.06, 3.58, 1.09], [-0.6, 4.1, 1.16], [-2.34, 2.05, 1.16], [-3.25, 4.58, 1.16], [0.36, 1.55, 1.19], [1.16, 6.06, 1.19], [4.67, 3.12, 1.19], [-4.67, 3.12, 24.66], [-0.36, 1.55, 24.66], [-1.16, 6.06, 24.66], [2.34, 2.05, 24.69], [3.25, 4.58, 24.69], [0.6, 4.1, 24.69], [-2.06, 3.58, 24.75], [8.26, 7.15, 1.09], [5.6, 7.68, 1.16], [3.85, 5.62, 1.16], [2.94, 8.16, 1.16], [6.56, 5.12, 1.19], [7.35, 9.64, 1.19], [10.87, 6.7, 1.19], [1.52, 6.7, 24.66], [5.83, 5.12, 24.66], [5.04, 9.64, 24.66], [8.54, 5.62, 24.69], [9.45, 8.16, 24.69], [6.8, 7.68, 24.69], [4.13, 7.15, 24.75], [2.06, 10.73, 1.09], [-0.6, 11.26, 1.16], [-2.34, 9.2, 1.16], [-3.25, 11.74, 1.16], [0.36, 8.7, 1.19], [1.16, 13.22, 1.19], [4.67, 10.27, 1.19], [-4.67, 10.27, 24.66], [-0.36, 8.7, 24.66], [-1.16, 13.22, 24.66], [2.34, 9.2, 24.69], [3.25, 11.74, 24.69], [0.6, 11.26, 24.69], [-2.06, 10.73, 24.75], [-4.7, 4.07, 3.26], [-1.16, 1.04, 3.26], [-0.3, 5.62, 3.27], [3.25, 2.55, 3.26], [0.6, 3.08, 3.26], [2.38, 5.11, 3.25], [-2.06, 3.58, 3.3], [2.09, 3.58, 5.38], [-2.34, 2.05, 5.38], [-0.57, 4.09, 5.38], [-3.22, 4.6, 5.4], [0.33, 1.53, 5.39], [1.2, 6.12, 5.39], [4.74, 3.07, 5.39], [-0.27, 5.62, 7.54], [-1.14, 1.03, 7.53], [-4.68, 4.08, 7.54], [2.4, 5.11, 7.54], [0.62, 3.07, 7.54], [3.28, 2.56, 7.54], [-2.03, 3.58, 7.56], [2.1, 3.58, 9.62], [-3.18, 4.61, 9.68], [-0.54, 4.11, 9.67], [-2.32, 2.05, 9.67], [4.76, 3.08, 9.66], [1.2, 6.11, 9.64], [0.36, 1.54, 9.66], [-1.1, 1.08, 11.72], [-4.62, 4.03, 11.74], [0.66, 3.02, 11.78], [2.45, 5.1, 11.73], [3.31, 2.6, 11.76], [-2.07, 3.53, 11.84], [2.07, 3.53, 14.01], [-2.45, 5.1, 14.12], [-3.3, 2.6, 14.08], [-0.66, 3.02, 14.06], [4.62, 4.03, 14.1], [1.1, 1.08, 14.12], [-0.36, 1.54, 16.19], [-1.2, 6.11, 16.21], [-4.76, 3.08, 16.18], [3.18, 4.61, 16.16], [0.54, 4.11, 16.18], [2.32, 2.05, 16.18], [-2.1, 3.58, 16.22], [2.02, 3.58, 18.28], [-3.28, 2.56, 18.3], [-0.62, 3.07, 18.3], [-2.4, 5.11, 18.31], [1.14, 1.03, 18.31], [0.27, 5.62, 18.3], [4.68, 4.08, 18.31], [-1.2, 6.12, 20.45], [-0.33, 1.53, 20.45], [-4.74, 3.07, 20.45], [3.22, 4.6, 20.44], [0.57, 4.09, 20.46], [2.34, 2.05, 20.46], [-2.09, 3.58, 20.47], [2.05, 3.58, 22.55], [-3.25, 2.55, 22.59], [-0.6, 3.08, 22.59], [-2.38, 5.1, 22.59], [0.3, 5.62, 22.58], [1.16, 1.04, 22.59], [4.7, 4.07, 22.59], [1.5, 7.65, 3.25], [5.04, 4.62, 3.26], [5.89, 9.2, 3.25], [9.44, 6.13, 3.26], [6.8, 6.65, 3.26], [8.57, 8.68, 3.26], [4.14, 7.16, 3.3], [8.28, 7.15, 5.37], [3.86, 5.62, 5.38], [5.63, 7.66, 5.38], [2.98, 8.18, 5.38], [6.52, 5.11, 5.39], [7.4, 9.7, 5.39], [10.94, 6.65, 5.4], [5.93, 9.2, 7.53], [5.06, 4.61, 7.53], [1.51, 7.66, 7.52], [8.59, 8.68, 7.55], [6.82, 6.64, 7.54], [9.48, 6.14, 7.55], [4.17, 7.16, 7.55], [8.3, 7.15, 9.63], [3.01, 8.19, 9.65], [5.66, 7.65, 9.66], [3.89, 5.63, 9.65], [10.98, 6.63, 9.7], [7.41, 9.7, 9.67], [6.56, 5.11, 9.66], [5.89, 9.19, 11.73], [5.08, 4.68, 11.73], [1.59, 7.62, 11.72], [6.87, 6.62, 11.78], [8.58, 8.69, 11.76], [9.49, 6.16, 11.79], [4.16, 7.16, 11.82], [8.23, 7.16, 14.03], [3.81, 8.69, 14.08], [2.9, 6.15, 14.06], [5.52, 6.62, 14.06], [10.8, 7.62, 14.12], [6.5, 9.18, 14.12], [7.31, 4.67, 14.11], [5.83, 5.11, 16.18], [4.98, 9.7, 16.18], [1.41, 6.63, 16.15], [9.38, 8.19, 16.2], [6.74, 7.65, 16.18], [8.5, 5.63, 16.2], [4.09, 7.15, 16.22], [8.22, 7.16, 18.29], [2.91, 6.14, 18.3], [5.56, 6.64, 18.3], [3.8, 8.68, 18.3], [7.33, 4.6, 18.32], [6.46, 9.2, 18.32], [10.88, 7.66, 18.32], [5.0, 9.7, 20.45], [5.87, 5.11, 20.45], [1.46, 6.65, 20.45], [9.42, 8.18, 20.46], [6.76, 7.66, 20.46], [8.53, 5.62, 20.46], [4.11, 7.15, 20.48], [8.25, 7.15, 22.55], [2.95, 6.13, 22.59], [5.59, 6.65, 22.59], [3.82, 8.68, 22.59], [6.5, 9.2, 22.59], [7.36, 4.62, 22.59], [10.9, 7.65, 22.59], [-4.7, 11.23, 3.26], [-1.16, 8.19, 3.25], [-0.3, 12.78, 3.26], [3.25, 9.71, 3.26], [0.6, 10.23, 3.26], [2.38, 12.26, 3.26], [-2.05, 10.73, 3.3], [2.09, 10.73, 5.36], [-2.34, 9.2, 5.38], [-0.57, 11.24, 5.38], [-3.22, 11.75, 5.38], [0.32, 8.69, 5.4], [1.2, 13.28, 5.39], [4.74, 10.23, 5.39], [-0.27, 12.78, 7.53], [-1.15, 8.17, 7.54], [-4.68, 11.24, 7.53], [2.4, 12.26, 7.54], [0.62, 10.22, 7.55], [3.28, 9.71, 7.54], [-2.03, 10.73, 7.56], [2.11, 10.73, 9.62], [-3.19, 11.76, 9.66], [-0.55, 11.23, 9.66], [-2.32, 9.2, 9.68], [4.75, 10.23, 9.66], [1.22, 13.27, 9.67], [0.36, 8.68, 9.67], [-0.3, 12.77, 11.73], [-1.11, 8.26, 11.76], [-4.63, 11.22, 11.73], [0.63, 10.2, 11.77], [2.43, 12.28, 11.76], [3.29, 9.71, 11.76], [-2.01, 10.7, 11.83], [2.01, 10.7, 14.02], [-2.43, 12.28, 14.08], [-3.29, 9.71, 14.08], [-0.63, 10.2, 14.07], [4.63, 11.21, 14.11], [0.3, 12.76, 14.12], [1.11, 8.26, 14.09], [-0.36, 8.68, 16.17], [-1.22, 13.27, 16.18], [-4.75, 10.23, 16.18], [3.19, 11.76, 16.18], [0.55, 11.23, 16.18], [2.33, 9.2, 16.17], [-2.11, 10.73, 16.22], [2.03, 10.73, 18.28], [-3.28, 9.71, 18.31], [-0.62, 10.22, 18.3], [-2.4, 12.26, 18.3], [1.14, 8.17, 18.3], [0.26, 12.78, 18.32], [4.68, 11.24, 18.32], [-1.2, 13.28, 20.45], [-0.32, 8.69, 20.44], [-4.74, 10.23, 20.46], [3.22, 11.75, 20.46], [0.57, 11.24, 20.46], [2.34, 9.2, 20.46], [-2.09, 10.73, 20.48], [2.05, 10.73, 22.54], [-3.25, 9.7, 22.59], [-0.6, 10.23, 22.58], [-2.38, 12.26, 22.59], [0.3, 12.77, 22.59], [1.16, 8.19, 22.59], [4.7, 11.22, 22.59], [-0.0, 5.59, 12.91]], "top_of_the_easiest_route_A": [[2.06, 3.58, 1.09], [-0.6, 4.1, 1.16], [-2.34, 2.05, 1.16], [-3.25, 4.58, 1.16], [0.36, 1.55, 1.19], [1.16, 6.06, 1.19], [4.67, 3.12, 1.19], [-4.67, 3.12, 24.66], [-0.36, 1.55, 24.66], [-1.16, 6.06, 24.66], [2.34, 2.05, 24.69], [3.25, 4.58, 24.69], [0.6, 4.1, 24.69], [-2.06, 3.58, 24.75], [8.26, 7.15, 1.09], [5.6, 7.68, 1.16], [3.85, 5.62, 1.16], [2.94, 8.16, 1.16], [6.56, 5.12, 1.19], [7.35, 9.64, 1.19], [10.87, 6.7, 1.19], [1.52, 6.7, 24.66], [5.83, 5.12, 24.66], [5.04, 9.64, 24.66], [8.54, 5.62, 24.69], [9.45, 8.16, 24.69], [6.8, 7.68, 24.69], [4.13, 7.15, 24.75], [2.06, 10.73, 1.09], [-0.6, 11.26, 1.16], [-2.34, 9.2, 1.16], [-3.25, 11.74, 1.16], [0.36, 8.7, 1.19], [1.16, 13.22, 1.19], [4.67, 10.27, 1.19], [-4.67, 10.27, 24.66], [-0.36, 8.7, 24.66], [-1.16, 13.22, 24.66], [2.34, 9.2, 24.69], [3.25, 11.74, 24.69], [0.6, 11.26, 24.69], [-2.06, 10.73, 24.75], [-4.71, 4.08, 3.26], [-1.18, 1.05, 3.25], [-0.32, 5.63, 3.26], [3.24, 2.56, 3.26], [0.59, 3.08, 3.25], [2.37, 5.12, 3.25], [-2.07, 3.58, 3.3], [2.07, 3.6, 5.37], [-2.37, 2.06, 5.4], [-0.59, 4.1, 5.37], [-3.25, 4.62, 5.39], [0.3, 1.55, 5.4], [1.17, 6.14, 5.39], [4.72, 3.09, 5.41], [-0.31, 5.65, 7.53], [-1.2, 1.06, 7.53], [-4.72, 4.12, 7.55], [2.36, 5.13, 7.52], [0.6, 3.08, 7.51], [3.24, 2.59, 7.55], [-2.09, 3.6, 7.53], [2.05, 3.61, 9.63], [-3.23, 4.66, 9.59], [-0.59, 4.05, 9.56], [-2.41, 2.13, 9.72], [4.72, 3.12, 9.68], [1.18, 6.15, 9.62], [0.3, 1.57, 9.66], [-1.19, 1.16, 11.75], [0.66, 2.99, 11.81], [2.39, 5.12, 11.79], [3.24, 2.61, 11.77], [-3.41, 3.82, 11.92], [2.12, 3.54, 14.04], [-2.38, 5.04, 14.06], [-3.21, 2.5, 14.12], [-0.61, 3.0, 14.06], [4.69, 3.99, 14.1], [0.41, 5.57, 14.17], [1.18, 1.04, 14.11], [-0.3, 1.51, 16.17], [-1.17, 6.08, 16.2], [-4.7, 3.05, 16.16], [3.26, 4.57, 16.18], [0.6, 4.03, 16.19], [2.38, 2.01, 16.18], [-2.05, 3.54, 16.22], [2.08, 3.55, 18.29], [-3.24, 2.52, 18.3], [-0.58, 3.04, 18.31], [-2.36, 5.08, 18.3], [1.18, 1.0, 18.32], [0.31, 5.59, 18.32], [4.73, 4.06, 18.31], [-1.17, 6.11, 20.45], [-0.3, 1.52, 20.45], [-4.71, 3.06, 20.45], [3.25, 4.58, 20.46], [0.6, 4.07, 20.46], [2.37, 2.03, 20.46], [-2.06, 3.56, 20.47], [2.07, 3.57, 22.54], [-3.24, 2.54, 22.59], [-0.59, 3.07, 22.59], [-2.37, 5.09, 22.59], [0.32, 5.61, 22.59], [1.17, 1.03, 22.59], [4.71, 4.06, 22.59], [1.48, 7.66, 3.25], [5.02, 4.62, 3.26], [5.88, 9.21, 3.25], [9.43, 6.14, 3.25], [6.78, 6.66, 3.25], [8.56, 8.69, 3.25], [4.13, 7.16, 3.3], [8.25, 7.18, 5.37], [3.84, 5.64, 5.38], [5.6, 7.69, 5.38], [2.95, 8.2, 5.38], [6.49, 5.13, 5.39], [7.37, 9.72, 5.39], [10.91, 6.67, 5.38], [5.88, 9.23, 7.53], [5.02, 4.63, 7.54], [1.47, 7.69, 7.52], [8.54, 8.72, 7.53], [6.77, 6.67, 7.54], [9.43, 6.18, 7.49], [4.12, 7.18, 7.56], [8.24, 7.19, 9.61], [2.94, 8.21, 9.66], [5.58, 7.71, 9.66], [3.82, 5.66, 9.66], [10.89, 6.71, 9.62], [7.35, 9.73, 9.65], [6.51, 5.14, 9.67], [5.81, 9.26, 11.73], [5.03, 4.72, 11.75], [1.5, 7.65, 11.75], [6.77, 6.68, 11.76], [8.48, 8.74, 11.76], [9.36, 6.32, 11.76], [4.12, 7.18, 11.84], [8.26, 7.14, 14.01], [3.87, 8.65, 14.08], [2.96, 6.12, 14.1], [5.61, 6.58, 14.06], [10.88, 7.56, 14.11], [6.56, 9.14, 14.11], [7.41, 4.58, 13.9], [5.91, 5.06, 16.15], [5.04, 9.66, 16.18], [1.5, 6.63, 16.2], [9.44, 8.14, 16.17], [6.79, 7.61, 16.18], [8.55, 5.58, 16.13], [4.15, 7.12, 16.22], [8.27, 7.12, 18.28], [2.96, 6.1, 18.31], [5.62, 6.61, 18.3], [3.85, 8.65, 18.31], [7.38, 4.58, 18.29], [6.5, 9.17, 18.31], [10.92, 7.63, 18.32], [5.03, 9.68, 20.45], [5.9, 5.09, 20.45], [1.48, 6.63, 20.45], [9.44, 8.16, 20.46], [6.79, 7.64, 20.46], [8.56, 5.6, 20.46], [4.14, 7.13, 20.48], [8.26, 7.14, 22.55], [2.96, 6.12, 22.59], [5.61, 6.64, 22.59], [3.83, 8.67, 22.59], [6.51, 9.19, 22.59], [7.37, 4.61, 22.59], [10.91, 7.64, 22.59], [-4.71, 11.24, 3.25], [-1.17, 8.2, 3.25], [-0.32, 12.78, 3.26], [3.23, 9.72, 3.26], [0.59, 10.24, 3.26], [2.37, 12.27, 3.25], [-2.07, 10.74, 3.3], [2.06, 10.75, 5.37], [-2.37, 9.22, 5.38], [-0.59, 11.26, 5.39], [-3.24, 11.78, 5.38], [0.3, 8.71, 5.4], [1.17, 13.3, 5.41], [4.71, 10.25, 5.39], [-0.3, 12.81, 7.55], [-1.19, 8.22, 7.52], [-4.73, 11.27, 7.52], [2.35, 12.3, 7.56], [0.58, 10.25, 7.55], [3.24, 9.74, 7.55], [-2.07, 10.76, 7.56], [2.05, 10.75, 9.63], [-3.24, 11.79, 9.65], [-0.59, 11.28, 9.67], [-2.38, 9.24, 9.66], [4.69, 10.28, 9.66], [1.19, 13.36, 9.75], [0.29, 8.7, 9.68], [-0.38, 12.79, 11.78], [-1.21, 8.33, 11.77], [-4.7, 11.24, 11.71], [0.58, 10.22, 11.76], [2.28, 12.16, 11.83], [3.23, 9.72, 11.77], [-2.04, 10.78, 11.82], [2.07, 10.67, 14.04], [-2.33, 12.23, 14.08], [-3.24, 9.69, 14.08], [-0.6, 10.15, 14.08], [4.68, 11.16, 14.11], [0.38, 12.69, 14.11], [1.18, 8.19, 14.14], [-0.3, 8.65, 16.19], [-1.15, 13.23, 16.18], [-4.7, 10.2, 16.18], [3.25, 11.7, 16.21], [0.6, 11.19, 16.19], [2.38, 9.16, 16.2], [-2.05, 10.69, 16.22], [2.07, 10.7, 18.3], [-3.24, 9.68, 18.3], [-0.59, 10.19, 18.31], [-2.35, 12.23, 18.3], [1.18, 8.15, 18.33], [0.31, 12.75, 18.32], [4.73, 11.21, 18.32], [-1.17, 13.26, 20.45], [-0.3, 8.67, 20.46], [-4.71, 10.21, 20.45], [3.25, 11.74, 20.47], [0.6, 11.22, 20.46], [2.37, 9.18, 20.47], [-2.06, 10.71, 20.48], [2.07, 10.72, 22.55], [-3.24, 9.7, 22.59], [-0.59, 10.22, 22.59], [-2.37, 12.25, 22.59], [0.32, 12.77, 22.59], [1.17, 8.18, 22.59], [4.71, 11.22, 22.59], [-0.54, 5.44, 11.8]]}, "run_times": ["search for forms and paths on the learned potential PET-MAD, 17 runs (95 to 252 atoms): 1 to 2,326 s each on 8 vCPUs (AMD EPYC, AMD EPYC 9755, Intel Xeon).", "search for forms and paths on the learned potential PET-MAD, 2 runs (251 to 253 atoms): 4,349 to 8,991 s each on 16 vCPUs (AMD EPYC 9755).", "force constants on the learned potential PET-MAD, from which DFT's optimiser starts, 13 runs (251 to 252 atoms): 114 to 680 s each on 8 vCPUs (AMD EPYC 9755).", "r²SCAN relaxations of forms, paths and saddles in the DFT code, 19 runs (251 to 252 atoms): 15 to 94 s each on one H100.", "r²SCAN single point, with a search for lower electronic states, in the DFT code, 12 runs (251 to 252 atoms): 84 to 129 s each on one H100.", "PBEsol stresses of the perfect crystal, for its lattice, in the DFT code (2 atoms): 13 s on 16 vCPUs (AMD EPYC).", "PBEsol single point, with a search for lower electronic states, in the DFT code, 5 runs (251 to 252 atoms): 42 to 60 s each on one H100.", "RPBE stresses of the perfect crystal, for its lattice, in the DFT code (2 atoms): 13 s on 16 vCPUs (AMD EPYC).", "RPBE single point, with a search for lower electronic states, in the DFT code, 5 runs (251 to 252 atoms): 43 to 60 s each on one H100.", "r²SCAN single point, with a search for lower electronic states, in the DFT code (252 atoms): 91 s on one H200.", "PBEsol single point, with a search for lower electronic states, in the DFT code (252 atoms): 43 s on one H200.", "RPBE single point, with a search for lower electronic states, in the DFT code (252 atoms): 50 s on one H200.", "r²SCAN relaxations of forms, paths and saddles in the DFT code, 7 runs (95 to 96 atoms): 186 to 568 s each on 8 vCPUs (AMD EPYC, AMD EPYC 9755).", "r²SCAN single point, with a search for lower electronic states, in the DFT code, 7 runs (95 to 96 atoms): 676 to 1,143 s each on 8 vCPUs (AMD EPYC, AMD EPYC 9755).", "PBEsol single point, with a search for lower electronic states, in the DFT code, 5 runs (95 to 96 atoms): 238 to 513 s each on 8 vCPUs (AMD EPYC, AMD EPYC 9755).", "RPBE single point, with a search for lower electronic states, in the DFT code, 5 runs (95 to 96 atoms): 251 to 523 s each on 8 vCPUs (AMD EPYC, AMD EPYC 9755)."]}